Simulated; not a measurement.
{"formula": "SrSb2", "space_group": "Cmm2", "property": "Bader charges", "method": {"name": "r²SCAN+rVV10, with Bader's analysis of the density", "program": "our DFT code", "known_error": "In our tests on over 100 crystals, our DFT code's and VASP's mean charges of an element differed by 0.01 e in the median, and by about 0.3 e at most, in perchlorates, where our DFT code's match a calculation with all the electrons."}, "notes": ["Sites are numbered by element in the order of the structure's list, and are given only where an element's atoms differ by 0.05 e or more.", "A Bader charge is not an oxidation state: in a salt it's usually smaller, and in an alloy it also counts how the atoms share the space.", "Our own script averages the atoms' charges, and gives any maximum of the density on a bond between two like atoms of a non-metal or metalloid to those atoms.", "Electrons between the atoms, as in an electride, count as an atom's unless the density has a maximum there.", "The values leave out spin–orbit coupling."], "caution": "The crystal's structure or ground state is in some doubt; see the notes after the results.", "structure": {"cell": {"a": 4.3, "b": 18.25, "c": 4.843}, "sites": [["Sr", "4e", 0, 0.1429, 0], ["Sb", "2a", 0, 0, 0.4929], ["Sb", "2b", 0, 0.5, 0.0817], ["Sb", "4e", 0, 0.3041, 0.5009]], "relaxed_in": "r²SCAN+rVV10", "starting_structure": "a calculated one from the Alexandria database"}, "values": {"mean_charges_e": {"Sr": 1.38, "Sb": -0.69}, "charges_of_unlike_sites_e": {"Sb1": -0.54, "Sb2": -0.65, "Sb3": -0.78}, "mean_basin_volumes_Å3": {"Sr": 20.1, "Sb": 37.5}}, "ground_state": {"method": "r²SCAN+rVV10", "program": "our DFT code", "energy_above_hull_meV_per_atom": 18, "magnetic_order": "none"}, "notes_on_the_results": {"notes": ["The remaining notes are on the crystal's structure and ground state.", "The crystal lies 18 meV per atom above another structure of this formula, one from the Materials Project in space group P2_1/m."]}, "run_times": {"this_property": ["Our DFT code, r²SCAN+rVV10 single point with Bader charges (6 atoms, 450 k-points): 58 s on 4 vCPUs (Intel Xeon)."]}}